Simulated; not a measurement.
{"formula": "Y3Mg2Cu3", "space_group": "P6_3/mcm", "property": "electric field gradients and quadrupole couplings", "method": {"name": "r²SCAN", "program": "dft", "known_error": "In our tests on 74 crystals, none a known magnet or with a U, 83 quadrupole couplings lay typically 10% from the measured ones, but small ones can be far off, and in four salts with nearly degenerate d orbitals Fe's Mössbauer splittings were mostly 1.6 to 3 times too large."}, "notes": ["The gradients are for atoms at rest. Vzz is the tensor's principal value of largest size. A coupling is the size of eQVzz/h, for the isotope's tabulated quadrupole moment Q (Stone, IAEA, INDC(NDS)-0833, 2021).", "The gradients are those of the magnetic state, whose order, uneven filling of the orbitals or slight distortion can give a site a gradient or an asymmetry that the structure's symmetry forbids. Where it makes a site's atoms differ, the largest is given. An NQR line leaves out the hyperfine field of that order, which would split it."], "caution": "Some of these results are doubtful; see the notes after them.", "values": {"sites": {"Y": {"Vzz_1e21_V_per_m2": -3.13, "asymmetry": 0.16}, "Mg": {"Vzz_1e21_V_per_m2": 0.22, "asymmetry": 0.0, "isotope": "25Mg", "quadrupole_coupling_size_MHz": 1.08, "highest_NQR_line_MHz": 0.323}, "Cu": {"Vzz_1e21_V_per_m2": 3.03, "asymmetry": 0.29, "Vzz_axis": "at right angles to c (towards a neighbouring Y)", "isotope": "63Cu", "quadrupole_coupling_size_MHz": 16.1, "highest_NQR_line_MHz": 8.18}}}, "structure": {"cell": {"a": 8.324, "c": 5.671}, "sites": [["Y", "6g", 0.267, 0, 0.25], ["Mg", "4d", "1/3", "2/3", 0], ["Cu", "6g", 0.6051, 0, 0.25]], "relaxed_in": "r²SCAN", "starting_structure": "a calculated one from the Alexandria database"}, "ground_state": {"method": "r²SCAN", "program": "dft", "energy_above_hull_meV_per_atom": 30, "magnetic_order": "ferromagnetic", "kind_of_order_is_decided_in_this_method": false}, "notes_on_the_results": {"notes": ["By Löwdin's projections, Cu's d orbitals hold 9.74 electrons, and dxy + dx²−y² − (dxz + dyz)/2 − dz² is +0.02, with z along the axis of Vzz. These counts move charge from anions to cations, so they compare only between sites with like neighbours, and to about 0.03 electron. A positive imbalance makes Vzz more positive, but uneven p orbitals, which aren't counted, often outweigh it.", "At Y and Mg, a coarser mesh of k-points may change the gradient by up to a quarter, or by 0.04 × 10²¹ V/m² where it is small.", "The remaining notes are on the crystal's structure and ground state.", "The magnetic order is undecided, since the lowest states are too close to rank with confidence. DFT often gives a metal weak moments that the real one lacks, so this one's may not be real."]}, "run_times": {"this_property": ["r²SCAN single point with electric field gradients, 2 runs (16 atoms, spin-polarised): 32 s (704 k-points) and 94 s (324 k-points) on 16 vCPUs.", "r²SCAN single point (16 atoms, 324 k-points, spin-polarised): 55 s on 16 vCPUs (Intel Xeon).", "Together these used 48 vCPU-minutes."]}}